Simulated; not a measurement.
{"formula": "Nb2Co3Pt4", "space_group": "C2/m", "property": "magnetic moments under pressure", "method": {"name": "r²SCAN, from cells of slightly less and more volume with the shape and atoms relaxed, at 0 K", "program": "dft", "known_error": "In our tests of r²SCAN on three strongly magnetic metals, the net moment's fall with pressure was within 12% of the measured one in two of them, but three times too small in YFe₂, and in 29 crystals whose d ln m/d ln V was 1 or more, another meta-GGA found no magnetic order in half, and typically differed by a factor of two in the rest."}, "notes": ["The values leave out spin–orbit coupling.", "The remaining notes are on the crystal's structure and ground state.", "r²SCAN puts the magnetic metals Cr, Fe and Co too low in energy beside many of their compounds, so one that has been made can seem unstable, most of all where that element is among its competing phases.", "r²SCAN can give a metal moments that are too large, or that the real one lacks, and can choose the wrong order."], "structure": {"cell": {"a": 8.727, "b": 3.968, "c": 8.069, "beta": 111.74}, "sites": [["Nb", "4i", 0.3224, 0, 0.7667], ["Co", "2a", 0, 0, 0], ["Co", "4i", 0.3467, 0, 0.445], ["Pt", "4i", 0.0185, 0, 0.3366], ["Pt", "4i", 0.3363, 0, 0.1116]], "relaxed_in": "r²SCAN", "starting_structure": "a calculated one from the Alexandria database"}, "values": {"log_moment_slope_with_log_volume": 0.7, "hydrostatic_bulk_modulus_GPa": 230}, "ground_state": {"method": "r²SCAN", "program": "dft", "energy_above_hull_meV_per_atom": 69, "magnetic_order": "ferromagnetic"}, "notes_on_the_results": {"notes": ["With 2% less and more volume (steps of 0.02 in ln V), and the shape and atoms relaxed, in the same magnetic order, the pressure changes by +4.82 and −4.37 GPa, which is a bulk modulus of 230 GPa. Each 1% of volume changes a by 0.29%, b by 0.39% and c by 0.31%, and the angles too.", "The integral of the spin density's size, which is 0.77 μB per atom, changes by −1.42% when squeezed and by +1.39% when stretched, so d ln m/d ln V is 0.70. The net moment changes by −0.033 and +0.033 μB per formula unit."]}, "run_times": {"this_property": ["r²SCAN relaxation in a fixed cell, 9 runs (9 atoms, 720 k-points, spin-polarised): from 30 s (3 steps) to 96 s (4 steps) on 16 vCPUs, summing to 7.0 min."]}}